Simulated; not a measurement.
{"fragment": "SiH3", "formula": "SiH3", "covered_by": "(Cp)*, 4 in the cell, or 2.7 a nm²", "abbreviations": {"Cp": "cyclopentadienyl, C5H5"}, "face": "CoSi₂(111)", "about": "Part of a network of reactions for the thermal atomic layer deposition of CoSi2 on itself. The slab was cut from the crystal at rev-vdW-DF2's lattice (a = 5.349 Å), and is 10.7 Å thick, with its lowest 50% of atoms held and Si outermost. In rev-vdW-DF2 it had the lowest surface energy of 18 endings of 9 low-index faces that aren't polar, each in its smallest cell, at chemical potentials midway between those of the film's equilibria with its two neighbouring solids. In rev-vdW-DF2's tests of this slab with Cl, CO and an adatom, a finer k-mesh than the energies' moved an energy of adsorption by up to 0.02 eV (1.6%), a wider cell (where the site was the same) by 0.01 eV (1.2%), and more held layers by 0.09 eV (7.5%), where the percentages are of those energies' mean size.", "method": "Plane-wave PAW DFT in our DFT code. rev-vdW-DF2 made the structures and vibrations, from starts that learned potentials proposed, and r²SCAN+rVV10, optB88-vdW and RPBE are single points on those structures. optB88-vdW is close kin to rev-vdW-DF2, so their agreement shows little. RPBE has no dispersion, so it binds large fragments too weakly, to the slab and to each other. A star marks what is adsorbed. Energies are electronic, with no zero-point energy unless they say so. PET-MAD ran with D3 dispersion. The slab is Co48Si96, with its lowest 72 atoms held, in a cell of 1.49 nm² by 27.5 Å, with a dipole correction. Its k-mesh is 2×2 shifted for structures and 3×3 shifted for energies, which are extrapolated from a Gaussian smearing of 0.2 eV. Each energy had a search for lower electronic states. rev-vdW-DF2's also tested for a magnet, and the other methods have spin only where it found one. In a bond or a structure the slab's atoms are marked (s) and the layer's (l), and z is from the slab's highest atom under the layer alone. Atoms count as bonded within 1.22 times the sum of their covalent radii plus 0.1 Å, and hollows of different stacking aren't told apart. Wavenumbers are with the slab held still, so by the reduced mass the stretch of a bond to one of its atoms is too low, by up to about half where that atom is much the lighter. The layer is held still too, so the stretch of a heavy atom's bond to one of its light atoms can be several times too low. The layer's copies are spectators, and whatever the equation names is added to them. Every structure has that same count, which stay whole on the slab but are arranged anew, and its energy is taken against the layer alone, as its own search arranged it, which needn't be the lowest way. What is added can squeeze the spectators into the rest of a small cell, which can cost more than on a wide face at this coverage. Only a metal atom that is added, bare or in a complex, may bond to spectators, and not if one of its ligands is their like. Any other bond to one counts as another species, and so as another step. Whether such a layer would form, or last at a process's temperature, isn't tested here.", "the_layer_alone_in_rev-vdW-DF2": {"copies_by_their_bonds": {"C to 1 Co; C to 1 Co and 1 Si; C to 1 Si": 2, "C to 1 Co and 1 Si (×2); C to 1 Si": 1, "C to 1 Co and 1 Si; C to 1 Si (×2)": 1}}, "known_errors": ["Against 9 binding energies of H, O and small molecules on Ru, Rh and Ir, derived from measurements, the mean absolute error was 0.33 eV (29% of the mean size) in rev-vdW-DF2, 0.49 (43%) in r²SCAN+rVV10, 0.33 (29%) in optB88-vdW and 0.29 (25%) in RPBE. In rev-vdW-DF2, all of them were too strong. RPBE's error is mostly that of NH₃ and two alkanes, which it binds too weakly or not at all. In rev-vdW-DF2, 7 differences between them of over 0.2 eV (0.61 on average) were 25% off, and 100% had the right sign. So rev-vdW-DF2 missed our pass mark (0.2 eV and 25%, with differences under 50% off and 85% right in sign). Trends between faces are barely tested. No measured case had a halogen, a precursor or a large ligand, or was on Mo or a compound.", "That check is of clean faces. Among spectators only two values were checked, water's binding among O on Ru and CO's barrier to burning among O on Rh (with 0.44 of a layer, against the measured 0.5), and the mean absolute error was 0.18 eV (20% of the mean size) in rev-vdW-DF2, 0.33 (37%) in r²SCAN+rVV10, 0.18 (21%) in optB88-vdW and 0.27 (30%) in RPBE. These are too few for a pass.", "A lower arrangement may exist. A fragment that is no step's reactant has seldom had such a start.", "Of 161 random states and tops on covered faces, a search twice as long from another seed found one lower by over 0.1 eV for 29 (18%), by 1.12 eV at most, and only a higher one for 25. It found one for 1 of the 2 that had none.", "In 14 random cases with no spin in the narrower cells, VASP's r²SCAN+rVV10 gave the saddles' heights over their two ends within 0.008 eV of this program's on average (1.0% of their mean size), and 0.04 eV at worst."], "search": "The learned potential PET-MAD relaxed 68 starts, and then 32 changes to the lowest. Some were set aside, as it bonded to a spectator (5 starts); a spectator broke up (2 starts); it broke up (1 start); a spectator rose out of contact with the slab (1 start). Another learned potential relaxed the lowest again. DFT relaxed 4 of the proposed structures.", "reaction": "SiH4(g) → SiH3* + 0.5 H2(g)", "its_energy_eV": {"covered": {"rev-vdW-DF2": -0.56, "r²SCAN+rVV10": -0.51, "optB88-vdW": -0.72, "RPBE": -0.08, "range": "0.64 eV, 137% of their mean size (0.21 eV without RPBE)", "signs": "agree"}, "clean": {"rev-vdW-DF2": -0.88, "r²SCAN+rVV10": -1.02, "optB88-vdW": -0.81, "RPBE": -0.46}}, "rise_from_the_clean_face_eV": {"rev-vdW-DF2": 0.32, "r²SCAN+rVV10": 0.51, "optB88-vdW": 0.09, "RPBE": 0.38, "range": "0.42 eV, 129% of their mean size (0.42 eV without RPBE)", "signs": "agree"}, "in_rev-vdW-DF2": {"bonded": "Si to 1 Co and 1 Si", "bonded_on_the_clean_face": "Si to 1 Co and 3 Si", "bonds_to_the_slab_Å": {"Si1–Co(s)": [2.32], "Si1–Si(s)": [2.83]}, "own_bonds_Å": {"Si1–H2": 1.5, "Si1–H3": 1.51, "Si1–H4": 1.51}, "bader_charge_e": -0.05, "bader_charges_e": {"Si1": 1.91, "H2": -0.65, "H3": -0.65, "H4": -0.66}, "work_function_eV": {"the_layer_alone": 3.91, "with_it": 4.25}, "wavenumbers_cm-1": "131 156 259 353 493 565 872 918 941 2017 2038 2080", "to_the_nearest_spectators_Å": ["Si1–H(l) 2.49", "Si1–C(l) 3.28", "H3–H(l) 3.38"], "structure_Å": "Si1 0.00 0.00 1.79; H2 1.35 0.46 2.26; H3 -1.00 0.75 2.65; H4 -0.13 -1.39 2.36; Co(s) -0.32 0.18 -0.50; Si(s) 0.82 -1.84 -0.20; H(l) -2.14 -1.28 1.89; C(l) 0.09 3.26 1.52; H(l) -3.87 2.52 2.77"}, "notes": ["Some of the clean face's values are from a cell of another width."], "run_times": ["a search for a fragment's layers with the learned potential PET-MAD (244 atoms): 6,794 s on 16 vCPUs (AMD EPYC).", "anneals by molecular dynamics, and relaxations with a learned potential, and not DFT (184 atoms): 111 s on one shared H100.", "relaxations with a learned potential, and not DFT, 2 runs (184 to 188 atoms): 3 to 4 s each on one shared H100.", "rev-vdW-DF2 relaxation of a slab in our DFT code, 9 runs (184 to 188 atoms): 186 to 470 s each on 16 vCPUs (AMD EPYC, Intel Xeon).", "rev-vdW-DF2 single point on a slab in our DFT code, with a search for lower electronic states, 5 runs (184 to 188 atoms): 67 to 1,158 s each on 16 vCPUs (AMD EPYC, Intel Xeon).", "a search for a fragment's poses with the learned potential PET-MAD (148 atoms): 217 s on 16 vCPUs (AMD EPYC).", "a search for a fragment's poses among spectators with the learned potential PET-MAD (188 atoms): 1,226 s on 16 vCPUs (Intel Xeon).", "r²SCAN+rVV10 single point on a slab in our DFT code, with a search for lower electronic states, 2 runs (184 to 188 atoms): 246 to 358 s each on 16 vCPUs (AMD EPYC).", "optB88-vdW single point on a slab in our DFT code, with a search for lower electronic states, 2 runs (184 to 188 atoms): 134 to 150 s each on 16 vCPUs (AMD EPYC, Intel Xeon).", "RPBE single point on a slab in our DFT code, with a search for lower electronic states, 2 runs (184 to 188 atoms): 104 to 270 s each on 16 vCPUs (Intel Xeon).", "rev-vdW-DF2 force constants of an adsorbate by finite differences in our DFT code (188 atoms): 917 s on 16 vCPUs (Intel Xeon)."]}